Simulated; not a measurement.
{"formula": "Sr2MnZn2As2O2", "space_group": "I4/mmm", "property": "Bader charges", "method": {"name": "r²SCAN, with Bader's analysis of the density", "program": "our DFT code", "known_error": "In our tests on over 100 crystals, our DFT code's and VASP's mean charges of an element differed by 0.01 e in the median, and by about 0.3 e at most, in perchlorates, where our DFT code's match a calculation with all the electrons."}, "notes": ["A Bader charge is not an oxidation state: in a salt it's usually smaller, and in an alloy it also counts how the atoms share the space.", "Our own script averages the atoms' charges, and gives any maximum of the density on a bond between two like atoms of a non-metal or metalloid to those atoms.", "Electrons between the atoms, as in an electride, count as an atom's unless the density has a maximum there.", "The remaining notes are on the crystal's structure and ground state.", "r²SCAN can give a metal moments that are too large, or that the real one lacks, and can choose the wrong order."], "structure": {"cell": {"a": 4.136, "c": 18.596}, "sites": [["Sr", "4e", 0, 0, 0.4124], ["Mn", "2a", 0, 0, 0], ["Zn", "4d", 0, 0.5, 0.25], ["As", "4e", 0, 0, 0.1692], ["O", "4c", 0, 0.5, 0]], "relaxed_in": "r²SCAN", "starting_structure": "a calculated one from the Materials Project"}, "values": {"mean_charges_e": {"Sr": 1.52, "Mn": 1.38, "Zn": 0.47, "As": -1.24, "O": -1.45}, "mean_basin_volumes_Å3": {"Sr": 17.2, "Mn": 10.9, "Zn": 14.6, "As": 28.4, "O": 13.8}}, "ground_state": {"method": "r²SCAN", "program": "our DFT code", "energy_above_hull_meV_per_atom": 10, "magnetic_order": "antiferromagnetic"}, "run_times": {"this_property": ["Our DFT code, r²SCAN single point with Bader charges (18 atoms, 288 k-points, spin-polarised): 32 s on 16 vCPUs (AMD EPYC)."]}}